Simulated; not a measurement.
{"series": "Interstitial H, in a stack of monoclinic HfO₂(010) between W(110) electrodes with 5.6 more O per nm², by its depth", "what_changes": "its depth", "about": "These values are gathered from the members' own records, and the series may have further members that aren't given here. A pair of members is compared in the methods that have both. The methods disagree on it if two put it in opposite orders, each by more than any stated margin, and it's otherwise too close to tell if one is within that margin. Signs are counted likewise. A percentage is null where the mean size is within the margin. Agreement between methods doesn't show that they're right.", "quantities": [{"quantity": "the formation energy at the electrode's Fermi level, with atoms from their elements, in eV", "methods_and_checks": ["Plane-wave PAW DFT, with waves that fade out about a cutoff of 510 eV and end at 561, a shifted 2×2×1 k-mesh and 0.2 eV of Gaussian smearing, extrapolated to none. The meta-GGA r²SCAN relaxed all the atoms, and so did the screened hybrid HSE06 for a defect that was put over 3.5 Å into the oxide. The other values, with the meta-GGA LAK's and the GGA PBEsol's, are single points on r²SCAN's structures. Each functional's last run had a search for lower electronic states, and a free spin unless a note says otherwise. A hybrid gives the oxide the widest gap of these, and is the least suited to the metal. Against 10 measured barriers for electrons, in stacks with stoichiometric interfaces, HSE06 was 1.34 eV off on average (42% of their size), mostly too low. That failed our check, as it did no better between like cases than predicting no change. Against 8 measured barriers for electrons, in stacks with oxidised interfaces, HSE06 was 0.80 eV off on average (25% of their size), mostly too low. That failed our check, as it did no better between like cases than predicting no change. A defect's shift of the barrier had the measured sign in 9 of 9 cases in HSE06, as a median over sites, though 7 of those medians were under 0.1 eV. No formation energy or size of a shift was checked. The cell is neutral, so any charge on the defect comes from the electrodes, whose Fermi level sets it. Every value is for this cell's 9.4 × 10¹³ defects per cm², with no correction to a lone defect. Inside the oxide that density favours smaller charges, lowers a positive defect's levels and raises a negative one's. No value has vibrations or temperature."], "members": [{"member": "3.3 Å inside the electrode from interface 1", "HSE06": 0.79, "LAK": 0.97, "r²SCAN": 0.8, "PBEsol": 0.58}, {"member": "1.3 Å from the electrode's outer plane at interface 1", "HSE06": -0.62, "LAK": -0.54, "r²SCAN": -0.55, "PBEsol": -0.62}, {"member": "10.4 Å from the electrode's outer plane at interface 1, in the monoclinic HfO₂", "note": "Its charge state is +1 in HSE06 and −1 in LAK and r²SCAN. In LAK charge +1 is only 0.06 eV higher. In r²SCAN charge +1 is only 0.06 eV higher.", "HSE06": 1.4, "LAK": 1.53, "r²SCAN": 1.43}], "agreement": {"margin": 0.05, "all methods": {"on_each_member's_sign": {"agree": 3, "disagree": 0}, "on_each_pair's_order": {"agree": 3, "disagree": 0}}, "LAK against HSE06": {"on_each_member's_sign": {"agree": 3, "disagree": 0}, "on_each_pair's_order": {"agree": 3, "disagree": 0}, "mean_difference": 0.13, "mean_absolute_difference_as_percent_of_the_mean_size": 13.9, "mean_absolute_difference_in_changes_between_members_as_percent_of_their_mean_size": 5.0}, "r²SCAN against HSE06": {"on_each_member's_sign": {"agree": 3, "disagree": 0}, "on_each_pair's_order": {"agree": 3, "disagree": 0}, "mean_difference": 0.0367, "mean_absolute_difference_as_percent_of_the_mean_size": 3.9, "mean_absolute_difference_in_changes_between_members_as_percent_of_their_mean_size": 3.0}, "PBEsol against HSE06": {"on_each_member's_sign": {"agree": 2, "disagree": 0}, "on_each_pair's_order": {"agree": 1, "disagree": 0}, "mean_difference": -0.105, "mean_absolute_difference_as_percent_of_the_mean_size": 14.9, "mean_absolute_difference_in_changes_between_members_as_percent_of_their_mean_size": 14.9}}}, {"quantity": "the shift of the electron barrier at the nearer interface, in eV", "methods_and_checks": ["Plane-wave PAW DFT, with waves that fade out about a cutoff of 510 eV and end at 561, a shifted 2×2×1 k-mesh and 0.2 eV of Gaussian smearing, extrapolated to none. The meta-GGA r²SCAN relaxed all the atoms, and so did the screened hybrid HSE06 for a defect that was put over 3.5 Å into the oxide. The other values, with the meta-GGA LAK's and the GGA PBEsol's, are single points on r²SCAN's structures. Each functional's last run had a search for lower electronic states, and a free spin unless a note says otherwise. A hybrid gives the oxide the widest gap of these, and is the least suited to the metal. Against 10 measured barriers for electrons, in stacks with stoichiometric interfaces, HSE06 was 1.34 eV off on average (42% of their size), mostly too low. That failed our check, as it did no better between like cases than predicting no change. Against 8 measured barriers for electrons, in stacks with oxidised interfaces, HSE06 was 0.80 eV off on average (25% of their size), mostly too low. That failed our check, as it did no better between like cases than predicting no change. A defect's shift of the barrier had the measured sign in 9 of 9 cases in HSE06, as a median over sites, though 7 of those medians were under 0.1 eV. No formation energy or size of a shift was checked. The cell is neutral, so any charge on the defect comes from the electrodes, whose Fermi level sets it. Every value is for this cell's 9.4 × 10¹³ defects per cm², with no correction to a lone defect. Inside the oxide that density favours smaller charges, lowers a positive defect's levels and raises a negative one's. No value has vibrations or temperature."], "members": [{"member": "3.3 Å inside the electrode from interface 1", "HSE06": 0.0, "LAK": 0.0, "r²SCAN": 0.0, "PBEsol": 0.0}, {"member": "1.3 Å from the electrode's outer plane at interface 1", "HSE06": -0.03, "LAK": -0.02, "r²SCAN": -0.02, "PBEsol": -0.03}], "agreement": {"margin": 0.02, "all methods": {"on_each_member's_sign": {"agree": 0, "disagree": 0, "too_close_to_tell": 2}, "on_each_pair's_order": {"agree": 0, "disagree": 0, "too_close_to_tell": 1}}, "LAK against HSE06": {"on_each_member's_sign": {"agree": 0, "disagree": 0, "too_close_to_tell": 2}, "on_each_pair's_order": {"agree": 0, "disagree": 0, "too_close_to_tell": 1}, "mean_difference": 0.005, "mean_absolute_difference_as_percent_of_the_mean_size": null, "mean_absolute_difference_in_changes_between_members_as_percent_of_their_mean_size": 33.3}, "r²SCAN against HSE06": {"on_each_member's_sign": {"agree": 0, "disagree": 0, "too_close_to_tell": 2}, "on_each_pair's_order": {"agree": 0, "disagree": 0, "too_close_to_tell": 1}, "mean_difference": 0.005, "mean_absolute_difference_as_percent_of_the_mean_size": null, "mean_absolute_difference_in_changes_between_members_as_percent_of_their_mean_size": 33.3}, "PBEsol against HSE06": {"on_each_member's_sign": {"agree": 1, "disagree": 0, "too_close_to_tell": 1}, "on_each_pair's_order": {"agree": 1, "disagree": 0}, "mean_difference": 0.0, "mean_absolute_difference_as_percent_of_the_mean_size": null, "mean_absolute_difference_in_changes_between_members_as_percent_of_their_mean_size": 0.0}}}]}